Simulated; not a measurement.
{"material": "CaSi on GaN(10-10)", "family": "contacts to nitride semiconductors", "design": {"semiconductor": "GaN", "face": "(10-10)", "contact": "CaSi"}, "name": "CaSi on GaN(10-10)", "semiconductor": "GaN", "semiconductor_face": "(10-10)", "contact": "CaSi", "contact_structure": "CrB type", "contact_space_group": "Cmcm", "spin": "none, so any magnetic order is left out", "terminating_element": null, "segregated_element": null, "method": "Periodic cells of alternating semiconductor and contact, each with two interfaces and its own orientation of the contact, which takes the strain. The learned potential PET-MAD chose each cell's endings and arrangement. Our DFT code then relaxed all but the semiconductor's middle in r²SCAN (PAW, 480 eV). A barrier joins r²SCAN's Fermi level to the bulk's HSE06 band edges through the electrostatic potential in that middle, with spin–orbit coupling in the valence edge. It and the interface energy are means of the cell's two interfaces. The interface energy is against the bulk semiconductor and the strained contact, whose strain energy is the learned potential's, at the chemical potentials given, which are in the middle of any range that is left free, and against the pure element for any added atoms. That with no reservoir has each cell at the potentials that favour it least, of those that the two crystals allow. A relaxation has settled once its forces are under 0.12 eV/Å and the next step promises under 0.03 eV, or once they are under 0.35 eV/Å and two steps have gained under 0.03 eV.", "check_against_measurements": {"summary": "This method failed its comparison with measurements on such contacts. Against published electron barriers of 13 contacts on GaN and AlN, it was 1.16 eV off (root mean square), though studies of n-type and p-type layers differ by more than that among themselves. Within one study, the difference between two contacts was 1.00 eV off, which is worse than the 0.42 eV of predicting none. AlGaN₂, BN, most compounds and interface energies are unchecked. That comparison came before the search was made to favour stoichiometric faces, and a rerun of most of its cases was still worse than predicting none. The calculated gaps of GaN and AlN are 3.15 and 5.61 eV, against a measured 3.43 (Liu et al., MRS Proceedings) and 6.02 (Physical Review B 82, 075208, 2010). So these values are this method's, and aren't known to be a real contact's.", "properties": {}}, "notes": ["every interface is clean and at 0 K; the search lets the outer 3 to 4 Å of each crystal mix, which for a reactive metal can take up most or all of the contact, as that may be only 11 Å thick", "the search is short and can miss the lowest arrangement, and the barriers have no image lowering or band bending", "the k-mesh is shifted to leave out the zone's centre, so states at a band's very edge aren't sampled; a negative barrier means that the Fermi level lies in the band, and its size is rough", "VASP supplied the band edges' small steps from the k-mesh to the true extrema, and the spin–orbit shift", "in choosing the cells, any more or less N than a stoichiometric face has was priced at whichever end of the semiconductor's range of chemical potentials favours it least"], "electron_barrier_eV": 0.67, "hole_barrier_eV": 2.48, "hse06_band_gap_eV": 3.15, "interface_energy_J_per_m2": 0.67, "interface_energy_with_no_reservoir_J_per_m2": 0.94, "values_are": "means over the cells", "cells_without_a_result": 0, "barrier_standard_error_eV": 0.19, "barrier_standard_error_is": "from the 0.27 eV by which such a contact's cells usually scatter", "chemical_potentials_against_the_elements_eV": {"Ga": -0.65, "N": -0.65, "Ca": -0.61, "Si": -0.61}, "cells": [{"contact_face": "(001)", "contact_strains_percent": [-2.9, -6.5], "area_angstrom2": 66.2, "formula": "Ca23Ga64N64Si21", "electron_barrier_eV": 0.5, "hole_barrier_eV": 2.65, "interface_energy_J_per_m2": 0.69, "k_mesh": [4, 4, 1], "largest_force_eV_per_angstrom": 0.106, "relaxation_settled": true, "thickest_mixed_layer_angstrom": 0.0, "contact_atoms": 44, "contact_atoms_over_3.6_angstrom_from_the_semiconductors": 30, "structure_from_the_learned_potential": {"lattice_angstrom": [[6.377, 5.194, 0.0], [-6.377, 5.194, 0.0], [2.104, -2.584, 36.898]], "species": ["Ca", "Si", "Si", "Ca", "Ca", "Si", "Si", "Si", "Si", "Ca", "Ca", "Ca", "Ca", "Ga", "N", "Ga", "N", "Ga", "Ga", "N", "N", "N", "N", "N", "Ga", "N", "Ga", "Ga", "Ga", "Ga", "Ga", "Ga", "N", "N", "N", "Ga", "N", "N", "N", "N", "N", "Ga", "Ga", "Ga", "Ga", "Ga", "N", "Ga", "N", "Ga", "N", "Ga", "N", "Ga", "N", "Ga", "N", "Ga", "N", "Ga", "N", "Ga", "N", "Ga", "N", "Ga", "N", "Ga", "N", "Ga", "N", "Ga", "N", "Ga", "N", "Ga", "N", "Ga", "N", "Ga", "N", "Ga", "N", "Ga", "N", "Ga", "N", "Ga", "N", "Ga", "N", "Ga", "N", "Ga", "N", "Ga", "N", "Ga", "N", "Ga", "N", "Ga", "N", "Ga", "N", "Ga", "N", "Ga", "N", "Ga", "Ga", "Ga", "Ga", "N", "N", "N", "N", "N", "Ga", "N", "N", "N", "Ga", "Ga", "Ga", "Ga", "Ga", "Ga", "N", "Ga", "N", "N", "N", "N", "N", "Ga", "Ga", "N", "N", "Ga", "Ga", "Ca", "Ca", "Ca", "Ca", "Si", "Si", "Si", "Si", "Si", "Si", "Ca", "Ca", "Ca", "Ca", "Ca", "Ca", "Si", "Si", "Si", "Si", "Si", "Si", "Ca", "Ca", "Ca", "Ca", "Ca", "Ca", "Si", "Si", "Si"], "cartesian_positions_angstrom": [[0.001, 6.318, -14.686], [-2.012, 4.111, -14.451], [2.012, 4.111, -14.444], [-4.271, 6.203, -14.397], [4.282, 6.196, -14.388], [0.011, 9.299, -14.381], [-1.971, 5.737, -12.666], [1.973, 5.738, -12.661], [0.009, 0.363, -12.364], [-0.003, 3.401, -12.126], [-3.334, 3.221, -11.979], [3.323, 3.211, -11.973], [-0.002, 7.802, -11.811], [-1.644, 5.176, -10.169], [-1.602, 3.211, -10.192], [1.643, 5.176, -10.169], [1.598, 3.212, -10.189], [4.866, 5.163, -10.147], [-4.865, 5.163, -10.14], [-1.596, 8.384, -10.097], [1.591, 8.384, -10.098], [-0.001, 5.826, -9.286], [3.234, 5.809, -9.251], [-3.234, 5.81, -9.25], [-0.001, 2.597, -9.21], [-0.002, 0.643, -9.148], [3.217, 7.768, -9.158], [-3.219, 7.769, -9.155], [-0.001, 7.789, -9.071], [-0.0, 5.179, -7.38], [-3.202, 5.18, -7.366], [3.202, 5.18, -7.366], [-0.001, 3.233, -7.376], [-3.183, 3.226, -7.348], [3.182, 3.226, -7.346], [-0.0, 10.391, -7.309], [-0.0, 8.432, -7.291], [-1.598, 5.825, -6.47], [1.596, 5.825, -6.47], [4.775, 5.834, -6.432], [-4.776, 5.833, -6.432], [-1.586, 2.596, -6.429], [1.586, 2.596, -6.428], [1.609, 7.779, -6.411], [-1.609, 7.779, -6.41], [1.594, 5.195, -4.599], [1.592, 3.241, -4.603], [-1.594, 5.195, -4.599], [-1.593, 3.241, -4.603], [4.78, 5.194, -4.584], [-1.598, 8.432, -4.594], [-4.78, 5.194, -4.584], [1.597, 8.432, -4.594], [0.0, 2.599, -3.682], [0.0, 0.642, -3.682], [-3.188, 2.599, -3.682], [3.188, 5.836, -3.682], [3.188, 2.599, -3.682], [-3.188, 5.836, -3.682], [0.0, 7.792, -3.682], [0.0, 5.836, -3.682], [3.188, 5.196, -1.841], [3.188, 3.239, -1.841], [0.0, 5.196, -1.841], [0.0, 3.239, -1.841], [0.0, 0.002, -1.841], [0.0, 8.433, -1.841], [-3.188, 5.196, -1.841], [-3.188, 3.239, -1.841], [1.594, 2.599, -0.92], [-4.783, 5.836, -0.92], [-1.594, 2.599, -0.92], [4.783, 5.836, -0.92], [-1.594, 7.792, -0.92], [-1.594, 5.836, -0.92], [1.594, 7.792, -0.92], [1.594, 5.836, -0.92], [4.783, 5.196, 0.92], [-1.594, 8.433, 0.92], [1.594, 5.196, 0.92], [1.594, 3.239, 0.92], [-4.783, 5.196, 0.92], [1.594, 8.433, 0.92], [-1.594, 5.196, 0.92], [-1.594, 3.239, 0.92], [3.188, 2.599, 1.841], [-3.188, 5.836, 1.841], [0.0, 2.599, 1.841], [0.0, 0.642, 1.841], [0.0, 7.792, 1.841], [0.0, 5.836, 1.841], [-3.188, 2.599, 1.841], [3.188, 5.836, 1.841], [0.0, 0.002, 3.682], [0.0, 8.433, 3.682], [3.188, 5.196, 3.682], [3.188, 3.239, 3.682], [-3.188, 5.196, 3.682], [-3.188, 3.239, 3.682], [0.0, 5.196, 3.682], [0.0, 3.239, 3.682], [-1.594, 7.794, 4.6], [-1.593, 5.84, 4.603], [1.598, 2.6, 4.585], [-4.78, 5.838, 4.593], [1.594, 7.794, 4.6], [1.592, 5.84, 4.603], [-1.597, 2.6, 4.585], [4.779, 5.837, 4.594], [-4.768, 5.188, 6.411], [4.769, 5.189, 6.411], [1.587, 5.2, 6.429], [-1.585, 5.2, 6.429], [-1.6, 3.243, 6.432], [1.603, 3.244, 6.431], [-1.596, 8.429, 6.47], [1.598, 8.429, 6.47], [0.0, 0.65, 7.291], [0.002, 2.61, 7.309], [-3.183, 5.832, 7.346], [3.183, 5.832, 7.348], [0.0, 5.84, 7.375], [-3.201, 7.787, 7.368], [3.204, 7.787, 7.368], [0.001, 7.786, 7.381], [0.001, 10.398, 9.071], [-3.158, 5.185, 9.155], [3.16, 5.185, 9.158], [0.002, 3.254, 9.146], [0.002, 5.207, 9.21], [3.143, 3.226, 9.251], [-3.14, 3.227, 9.252], [0.001, 8.436, 9.286], [4.784, 5.8, 10.098], [-4.784, 5.801, 10.098], [1.512, 2.582, 10.146], [-1.508, 2.581, 10.146], [-1.599, 5.821, 10.19], [1.601, 5.822, 10.193], [-1.642, 7.786, 10.168], [1.645, 7.787, 10.169], [-0.0, 10.418, 11.812], [-3.325, 5.818, 11.973], [3.33, 5.831, 11.98], [-0.001, 6.01, 12.127], [-0.017, 2.979, 12.363], [-1.975, 8.347, 12.662], [1.962, 8.348, 12.668], [-0.021, 1.523, 14.38], [-2.016, 6.72, 14.445], [2.006, 6.72, 14.454], [2.088, 3.61, 14.388], [-2.116, 3.618, 14.404], [-0.007, 8.929, 14.689], [4.202, 5.92, 16.401], [-4.233, 5.923, 16.388], [-0.004, 5.893, 16.488], [-2.142, 8.068, 16.479], [2.122, 8.066, 16.5], [-0.018, 2.87, 16.421], [-2.139, 6.639, 18.45], [2.12, 6.636, 18.5], [-0.021, 1.442, 18.4], [-2.139, 3.617, 18.452], [2.106, 3.62, 18.425], [-0.008, 8.814, 18.48], [4.273, 5.92, 20.5], [-4.274, 5.893, 20.412], [-0.046, 5.922, 20.512], [-2.135, 8.068, 20.421], [2.117, 8.064, 20.478], [-0.025, 2.872, 20.402]]}, "structure_relaxed_in_r2scan": {"lattice_angstrom": [[6.377, 5.194, 0.0], [-6.377, 5.194, 0.0], [2.098, -2.588, 36.849]], "species": ["Ca", "Si", "Si", "Ca", "Ca", "Si", "Si", "Si", "Si", "Ca", "Ca", "Ca", "Ca", "Ga", "N", "Ga", "N", "Ga", "Ga", "N", "N", "N", "N", "N", "Ga", "N", "Ga", "Ga", "Ga", "Ga", "Ga", "Ga", "N", "N", "N", "Ga", "N", "N", "N", "N", "N", "Ga", "Ga", "Ga", "Ga", "Ga", "N", "Ga", "N", "Ga", "N", "Ga", "N", "Ga", "N", "Ga", "N", "Ga", "N", "Ga", "N", "Ga", "N", "Ga", "N", "Ga", "N", "Ga", "N", "Ga", "N", "Ga", "N", "Ga", "N", "Ga", "N", "Ga", "N", "Ga", "N", "Ga", "N", "Ga", "N", "Ga", "N", "Ga", "N", "Ga", "N", "Ga", "N", "Ga", "N", "Ga", "N", "Ga", "N", "Ga", "N", "Ga", "N", "Ga", "N", "Ga", "N", "Ga", "N", "Ga", "Ga", "Ga", "Ga", "N", "N", "N", "N", "N", "Ga", "N", "N", "N", "Ga", "Ga", "Ga", "Ga", "Ga", "Ga", "N", "Ga", "N", "N", "N", "N", "N", "Ga", "Ga", "N", "N", "Ga", "Ga", "Ca", "Ca", "Ca", "Ca", "Si", "Si", "Si", "Si", "Si", "Si", "Ca", "Ca", "Ca", "Ca", "Ca", "Ca", "Si", "Si", "Si", "Si", "Si", "Si", "Ca", "Ca", "Ca", "Ca", "Ca", "Ca", "Si", "Si", "Si"], "cartesian_positions_angstrom": [[0.007, 6.309, -14.654], [-2.017, 4.131, -14.445], [2.029, 4.132, -14.435], [-4.269, 6.219, -14.382], [4.295, 6.206, -14.365], [0.023, 9.302, -14.338], [-1.993, 5.749, -12.644], [2.006, 5.751, -12.634], [0.019, 0.358, -12.337], [-0.002, 3.403, -12.111], [-3.365, 3.245, -11.991], [3.346, 3.226, -11.978], [-0.003, 7.753, -11.787], [-1.652, 5.191, -10.188], [-1.601, 3.222, -10.188], [1.652, 5.191, -10.187], [1.598, 3.221, -10.183], [4.877, 5.179, -10.17], [-4.879, 5.179, -10.165], [-1.593, 8.396, -10.085], [1.59, 8.396, -10.084], [-0.001, 5.848, -9.28], [3.244, 5.823, -9.241], [-3.244, 5.824, -9.242], [-0.002, 2.606, -9.21], [-0.002, 0.657, -9.132], [3.218, 7.778, -9.167], [-3.219, 7.779, -9.162], [-0.001, 7.81, -9.066], [-0.0, 5.188, -7.4], [-3.204, 5.186, -7.382], [3.204, 5.187, -7.381], [-0.001, 3.242, -7.366], [-3.183, 3.233, -7.341], [3.182, 3.234, -7.339], [-0.001, 10.4, -7.315], [-0.001, 8.442, -7.278], [-1.596, 5.829, -6.471], [1.596, 5.83, -6.471], [4.773, 5.839, -6.428], [-4.774, 5.838, -6.429], [-1.588, 2.601, -6.432], [1.586, 2.601, -6.432], [1.61, 7.783, -6.414], [-1.61, 7.783, -6.413], [1.594, 5.196, -4.609], [1.592, 3.242, -4.599], [-1.594, 5.196, -4.609], [-1.592, 3.242, -4.599], [4.779, 5.195, -4.591], [-1.598, 8.432, -4.589], [-4.779, 5.195, -4.592], [1.598, 8.432, -4.59], [0.0, 2.599, -3.682], [0.0, 0.642, -3.682], [-3.188, 2.599, -3.682], [3.188, 5.836, -3.682], [3.188, 2.599, -3.682], [-3.188, 5.836, -3.682], [0.0, 7.792, -3.682], [0.0, 5.836, -3.682], [3.188, 5.196, -1.841], [3.188, 3.239, -1.841], [0.0, 5.196, -1.841], [0.0, 3.239, -1.841], [0.0, 0.002, -1.841], [0.0, 8.433, -1.841], [-3.188, 5.196, -1.841], [-3.188, 3.239, -1.841], [1.594, 2.599, -0.92], [-4.783, 5.836, -0.92], [-1.594, 2.599, -0.92], [4.783, 5.836, -0.92], [-1.594, 7.792, -0.92], [-1.594, 5.836, -0.92], [1.594, 7.792, -0.92], [1.594, 5.836, -0.92], [4.783, 5.196, 0.92], [-1.594, 8.433, 0.92], [1.594, 5.196, 0.92], [1.594, 3.239, 0.92], [-4.783, 5.196, 0.92], [1.594, 8.433, 0.92], [-1.594, 5.196, 0.92], [-1.594, 3.239, 0.92], [3.188, 2.599, 1.841], [-3.188, 5.836, 1.841], [0.0, 2.599, 1.841], [0.0, 0.642, 1.841], [0.0, 7.792, 1.841], [0.0, 5.836, 1.841], [-3.188, 2.599, 1.841], [3.188, 5.836, 1.841], [0.0, 0.002, 3.682], [0.0, 8.433, 3.682], [3.188, 5.196, 3.682], [3.188, 3.239, 3.682], [-3.188, 5.196, 3.682], [-3.188, 3.239, 3.682], [0.0, 5.196, 3.682], [0.0, 3.239, 3.682], [-1.594, 7.794, 4.61], [-1.592, 5.84, 4.599], [1.598, 2.599, 4.592], [-4.779, 5.837, 4.589], [1.594, 7.794, 4.61], [1.592, 5.84, 4.599], [-1.598, 2.599, 4.593], [4.779, 5.836, 4.59], [-4.767, 5.189, 6.414], [4.767, 5.19, 6.416], [1.588, 5.201, 6.433], [-1.586, 5.201, 6.433], [-1.603, 3.245, 6.43], [1.604, 3.245, 6.428], [-1.596, 8.43, 6.472], [1.596, 8.43, 6.472], [0.001, 0.655, 7.279], [0.001, 2.613, 7.316], [-3.183, 5.834, 7.34], [3.183, 5.833, 7.343], [0.001, 5.842, 7.367], [-3.204, 7.788, 7.383], [3.204, 7.786, 7.383], [0.0, 7.788, 7.401], [0.0, 10.412, 9.068], [-3.158, 5.187, 9.164], [3.159, 5.186, 9.169], [0.002, 3.259, 9.133], [0.002, 5.209, 9.212], [3.132, 3.23, 9.242], [-3.134, 3.231, 9.243], [0.0, 8.45, 9.282], [4.786, 5.804, 10.086], [-4.784, 5.804, 10.088], [1.499, 2.587, 10.173], [-1.498, 2.587, 10.167], [-1.598, 5.823, 10.185], [1.601, 5.824, 10.19], [-1.652, 7.794, 10.189], [1.651, 7.793, 10.19], [0.002, 10.358, 11.79], [-3.344, 5.827, 11.98], [3.365, 5.851, 11.994], [0.001, 6.007, 12.114], [-0.023, 2.962, 12.34], [-2.008, 8.355, 12.637], [1.991, 8.354, 12.647], [-0.027, 1.519, 14.342], [-2.033, 6.738, 14.439], [2.014, 6.736, 14.45], [2.078, 3.617, 14.367], [-2.111, 3.631, 14.388], [-0.01, 8.914, 14.658], [4.214, 5.925, 16.361], [-4.25, 5.931, 16.344], [-0.007, 5.904, 16.466], [-2.147, 8.06, 16.464], [2.124, 8.059, 16.484], [-0.022, 2.868, 16.4], [-2.141, 6.638, 18.427], [2.119, 6.637, 18.473], [-0.023, 1.443, 18.381], [-2.141, 3.633, 18.427], [2.102, 3.636, 18.394], [-0.007, 8.83, 18.46], [4.258, 5.925, 20.494], [-4.274, 5.904, 20.388], [-0.032, 5.931, 20.509], [-2.135, 8.06, 20.389], [2.117, 8.062, 20.454], [-0.029, 2.865, 20.37]]}}, {"contact_face": "(111)", "contact_strains_percent": [6.9, -6.7], "area_angstrom2": 66.2, "formula": "Ca20Ga64N66Si17", "electron_barrier_eV": 0.85, "hole_barrier_eV": 2.31, "interface_energy_J_per_m2": 0.65, "rough_electron_barriers_at_the_semiconductors_upper_and_lower_faces_from_the_field_in_its_middle_eV": [0.92, 0.77], "k_mesh": [4, 4, 1], "largest_force_eV_per_angstrom": 0.117, "relaxation_settled": true, "thickest_mixed_layer_angstrom": 0.3, "contact_atoms": 37, "contact_atoms_over_3.6_angstrom_from_the_semiconductors": 22, "structure_from_the_learned_potential": {"lattice_angstrom": [[-6.377, 0.0, 0.0], [-3.188, -10.388, 0.0], [1.998, -0.283, 35.61]], "species": ["Ca", "Ca", "Si", "Si", "Si", "Si", "Ca", "N", "Ca", "Ca", "Ca", "Ga", "N", "Ga", "N", "Ga", "N", "N", "Ga", "N", "N", "Ga", "N", "N", "Ga", "Ga", "Ga", "Ga", "N", "Ga", "Ga", "Ga", "N", "N", "N", "N", "N", "N", "N", "Ga", "Ga", "Ga", "Ga", "Ga", "N", "Ga", "N", "Ga", "N", "Ga", "N", "Ga", "N", "Ga", "N", "Ga", "N", "Ga", "N", "Ga", "N", "Ga", "N", "Ga", "N", "Ga", "N", "Ga", "N", "Ga", "N", "Ga", "N", "Ga", "N", "Ga", "N", "Ga", "N", "Ga", "N", "Ga", "N", "Ga", "N", "Ga", "N", "Ga", "N", "Ga", "N", "Ga", "N", "Ga", "N", "Ga", "N", "Ga", "N", "Ga", "N", "Ga", "N", "Ga", "N", "Ga", "N", "Ga", "Ga", "Ga", "Ga", "N", "N", "N", "N", "N", "N", "Ga", "N", "N", "Ga", "Ga", "Ga", "Ga", "Ga", "Ga", "N", "Ga", "N", "N", "N", "N", "Ga", "N", "Ga", "N", "Ga", "N", "Ga", "Ca", "Ca", "Ca", "Ca", "N", "Si", "Si", "Si", "Si", "Si", "Ca", "Ca", "Ca", "Ca", "Si", "Si", "Si", "Si", "Ca", "Ca", "Ca", "Ca", "Si", "Si", "Si", "Si", "Ca", "Ca"], "cartesian_positions_angstrom": [[-6.142, -4.045, -14.638], [-4.682, -9.249, -14.591], [-3.176, -4.568, -14.463], [-7.912, -9.639, -14.411], [-8.02, -5.332, -12.765], [-3.358, -0.138, -12.553], [-6.577, -1.304, -12.259], [-4.957, -9.681, -12.124], [-6.288, -7.589, -11.944], [-3.055, -8.054, -11.909], [-3.28, -3.034, -11.823], [-8.011, -5.324, -10.253], [-1.628, -1.95, -10.245], [-4.658, -0.098, -10.213], [-4.813, -2.062, -10.185], [-1.643, 0.022, -10.147], [-4.755, -7.186, -10.135], [-7.935, -7.285, -10.122], [-4.808, -5.346, -9.776], [-3.146, -9.779, -9.336], [-3.175, -4.543, -9.262], [-6.42, -2.616, -9.276], [-6.456, -4.598, -9.258], [-6.36, -9.782, -9.16], [-3.191, -2.54, -9.137], [-3.137, -7.832, -9.11], [-6.388, -7.846, -9.093], [-6.364, -0.038, -7.404], [-6.392, -1.989, -7.416], [-6.415, -5.203, -7.33], [-3.172, -5.194, -7.325], [-3.18, -0.016, -7.312], [-3.181, -7.151, -7.335], [-3.193, -1.965, -7.331], [-6.369, -7.155, -7.319], [-4.794, -4.561, -6.472], [-4.754, -9.757, -6.462], [-7.981, -9.76, -6.46], [-1.602, -4.547, -6.435], [-4.808, -2.602, -6.443], [-1.584, -2.591, -6.426], [-4.772, -7.804, -6.405], [-7.968, -7.808, -6.401], [-1.595, -5.194, -4.574], [-7.971, -7.147, -4.598], [-4.784, -5.191, -4.59], [-4.781, -7.146, -4.599], [-7.976, -10.393, -4.59], [-4.788, -1.962, -4.617], [-4.776, -10.388, -4.59], [-1.593, -1.955, -4.607], [-3.188, -7.789, -3.682], [-3.188, -9.746, -3.682], [-6.377, -7.789, -3.682], [-6.377, -9.746, -3.682], [-6.377, -2.595, -3.682], [-6.377, -4.552, -3.682], [-3.188, -2.595, -3.682], [-3.188, -4.552, -3.682], [-6.377, -5.192, -1.841], [-6.377, -7.148, -1.841], [-3.188, -5.192, -1.841], [-3.188, -7.148, -1.841], [-6.377, -10.386, -1.841], [-3.188, -1.955, -1.841], [-3.188, -10.386, -1.841], [-6.377, -1.955, -1.841], [-7.971, -7.789, -0.92], [-7.971, -9.746, -0.92], [-4.783, -7.789, -0.92], [-4.783, -9.746, -0.92], [-4.783, -2.595, -0.92], [-4.783, -4.552, -0.92], [-1.594, -2.595, -0.92], [-1.594, -4.552, -0.92], [-4.783, -5.192, 0.92], [-4.783, -7.148, 0.92], [-1.594, -5.192, 0.92], [-7.971, -7.148, 0.92], [-4.783, -10.386, 0.92], [-1.594, -1.955, 0.92], [-7.971, -10.386, 0.92], [-4.783, -1.955, 0.92], [-6.377, -7.789, 1.841], [-6.377, -9.746, 1.841], [-3.188, -7.789, 1.841], [-3.188, -9.746, 1.841], [-3.188, -2.595, 1.841], [-3.188, -4.552, 1.841], [-6.377, -2.595, 1.841], [-6.377, -4.552, 1.841], [-3.188, -5.192, 3.682], [-3.188, -7.148, 3.682], [-6.377, -5.192, 3.682], [-6.377, -7.148, 3.682], [-3.188, -10.386, 3.682], [-6.377, -1.955, 3.682], [-6.377, -10.386, 3.682], [-3.188, -1.955, 3.682], [-4.787, -7.787, 4.593], [-4.784, -9.744, 4.591], [-7.966, -7.782, 4.594], [-7.971, -9.738, 4.584], [-1.595, -2.598, 4.595], [-1.593, -4.553, 4.614], [-4.781, -2.6, 4.586], [-4.783, -4.554, 4.61], [-4.778, 0.002, 6.39], [-1.6, -0.001, 6.402], [-4.78, -5.198, 6.434], [-7.966, -5.191, 6.442], [-4.776, -1.955, 6.448], [-4.798, -7.15, 6.457], [-7.961, -7.144, 6.46], [-1.596, -1.96, 6.466], [-3.184, -9.746, 7.292], [-6.385, -9.733, 7.314], [-3.189, -7.792, 7.322], [-3.189, -4.561, 7.367], [-6.367, -4.563, 7.379], [-6.362, -2.613, 7.337], [-3.198, -2.617, 7.359], [-6.382, -7.773, 7.395], [-6.364, -0.007, 9.076], [-3.208, -0.014, 9.093], [-3.198, -5.202, 9.19], [-3.21, -7.158, 9.166], [-6.352, -5.134, 9.228], [-6.338, -1.955, 9.227], [-3.215, -1.968, 9.254], [-6.377, -7.124, 9.358], [-4.794, -9.836, 10.043], [-1.562, -2.593, 10.039], [-7.973, -9.746, 10.096], [-4.73, -7.9, 10.1], [-1.579, -4.518, 10.165], [-8.05, -7.768, 10.166], [-4.759, -4.603, 10.232], [-4.809, -2.622, 10.228], [-3.181, -9.919, 11.846], [-3.078, -4.272, 11.938], [-6.408, -9.973, 11.907], [-6.17, -6.079, 12.103], [-4.5, -7.851, 12.133], [-2.878, -7.092, 12.515], [-5.027, -2.041, 12.764], [-1.443, -1.807, 13.053], [-8.001, -8.228, 14.313], [-3.312, -2.811, 14.416], [-4.847, -8.632, 14.494], [-6.466, -3.614, 14.827], [-5.096, -0.548, 15.331], [-3.306, -5.743, 15.272], [-6.649, -6.426, 15.366], [-1.87, -1.11, 15.482], [-5.237, -7.352, 17.201], [-6.896, -2.15, 17.317], [-3.682, -2.795, 17.509], [-8.466, -8.026, 17.428], [-5.442, -10.137, 18.176], [-7.039, -5.016, 18.149], [-3.832, -5.66, 18.306], [-5.454, -0.462, 18.382], [-2.484, -6.693, 20.154], [-4.088, -1.422, 20.243], [-1.026, -2.037, 20.369], [-5.741, -7.172, 20.285]]}, "structure_relaxed_in_r2scan": {"lattice_angstrom": [[-6.377, 0.0, 0.0], [-3.188, -10.388, 0.0], [2.229, -0.157, 35.654]], "species": ["Ca", "Ca", "Si", "Si", "Si", "Si", "Ca", "N", "Ca", "Ca", "Ca", "Ga", "N", "Ga", "N", "Ga", "N", "N", "Ga", "N", "N", "Ga", "N", "N", "Ga", "Ga", "Ga", "Ga", "N", "Ga", "Ga", "Ga", "N", "N", "N", "N", "N", "N", "N", "Ga", "Ga", "Ga", "Ga", "Ga", "N", "Ga", "N", "Ga", "N", "Ga", "N", "Ga", "N", "Ga", "N", "Ga", "N", "Ga", "N", "Ga", "N", "Ga", "N", "Ga", "N", "Ga", "N", "Ga", "N", "Ga", "N", "Ga", "N", "Ga", "N", "Ga", "N", "Ga", "N", "Ga", "N", "Ga", "N", "Ga", "N", "Ga", "N", "Ga", "N", "Ga", "N", "Ga", "N", "Ga", "N", "Ga", "N", "Ga", "N", "Ga", "N", "Ga", "N", "Ga", "N", "Ga", "N", "Ga", "Ga", "Ga", "Ga", "N", "N", "N", "N", "N", "N", "Ga", "N", "N", "Ga", "Ga", "Ga", "Ga", "Ga", "Ga", "N", "Ga", "N", "N", "N", "N", "Ga", "N", "Ga", "N", "Ga", "N", "Ga", "Ca", "Ca", "Ca", "Ca", "N", "Si", "Si", "Si", "Si", "Si", "Ca", "Ca", "Ca", "Ca", "Si", "Si", "Si", "Si", "Ca", "Ca", "Ca", "Ca", "Si", "Si", "Si", "Si", "Ca", "Ca"], "cartesian_positions_angstrom": [[-5.892, -4.031, -14.667], [-4.534, -9.291, -14.512], [-3.033, -4.671, -14.424], [-7.737, -9.591, -14.344], [-7.715, -4.989, -12.733], [-3.319, -0.138, -12.49], [-6.612, -1.562, -12.106], [-4.918, -9.698, -12.093], [-6.183, -7.468, -11.946], [-3.026, -8.004, -11.873], [-3.37, -3.146, -11.772], [-7.985, -5.271, -10.23], [-1.63, -1.93, -10.183], [-4.654, -0.066, -10.184], [-4.831, -2.011, -10.144], [-1.618, 0.048, -10.117], [-4.745, -7.207, -10.097], [-7.934, -7.249, -10.132], [-4.843, -5.232, -10.225], [-3.134, -9.738, -9.299], [-3.199, -4.526, -9.281], [-6.418, -2.636, -9.23], [-6.436, -4.593, -9.222], [-6.348, -9.752, -9.143], [-3.2, -2.537, -9.13], [-3.157, -7.773, -9.106], [-6.359, -7.8, -9.11], [-6.358, -0.022, -7.409], [-6.39, -1.972, -7.372], [-6.394, -5.192, -7.377], [-3.194, -5.167, -7.402], [-3.176, -0.001, -7.32], [-3.176, -7.127, -7.312], [-3.195, -1.952, -7.31], [-6.369, -7.146, -7.306], [-4.79, -4.549, -6.466], [-4.749, -9.743, -6.454], [-7.977, -9.746, -6.45], [-1.606, -4.548, -6.448], [-4.805, -2.598, -6.434], [-1.588, -2.598, -6.424], [-4.771, -7.786, -6.412], [-7.964, -7.788, -6.408], [-1.597, -5.187, -4.604], [-7.97, -7.143, -4.584], [-4.782, -5.184, -4.611], [-4.78, -7.141, -4.586], [-7.976, -10.387, -4.601], [-4.786, -1.953, -4.596], [-4.775, -10.384, -4.603], [-1.594, -1.949, -4.592], [-3.188, -7.789, -3.682], [-3.188, -9.746, -3.682], [-6.377, -7.789, -3.682], [-6.377, -9.746, -3.682], [-6.377, -2.595, -3.682], [-6.377, -4.552, -3.682], [-3.188, -2.595, -3.682], [-3.188, -4.552, -3.682], [-6.377, -5.192, -1.841], [-6.377, -7.148, -1.841], [-3.188, -5.192, -1.841], [-3.188, -7.148, -1.841], [-6.377, -10.386, -1.841], [-3.188, -1.955, -1.841], [-3.188, -10.386, -1.841], [-6.377, -1.955, -1.841], [-7.971, -7.789, -0.92], [-7.971, -9.746, -0.92], [-4.783, -7.789, -0.92], [-4.783, -9.746, -0.92], [-4.783, -2.595, -0.92], [-4.783, -4.552, -0.92], [-1.594, -2.595, -0.92], [-1.594, -4.552, -0.92], [-4.783, -5.192, 0.92], [-4.783, -7.148, 0.92], [-1.594, -5.192, 0.92], [-7.971, -7.148, 0.92], [-4.783, -10.386, 0.92], [-1.594, -1.955, 0.92], [-7.971, -10.386, 0.92], [-4.783, -1.955, 0.92], [-6.377, -7.789, 1.841], [-6.377, -9.746, 1.841], [-3.188, -7.789, 1.841], [-3.188, -9.746, 1.841], [-3.188, -2.595, 1.841], [-3.188, -4.552, 1.841], [-6.377, -2.595, 1.841], [-6.377, -4.552, 1.841], [-3.188, -5.192, 3.682], [-3.188, -7.148, 3.682], [-6.377, -5.192, 3.682], [-6.377, -7.148, 3.682], [-3.188, -10.386, 3.682], [-6.377, -1.955, 3.682], [-6.377, -10.386, 3.682], [-3.188, -1.955, 3.682], [-4.787, -7.785, 4.604], [-4.784, -9.74, 4.585], [-7.965, -7.783, 4.605], [-7.97, -9.738, 4.583], [-1.598, -2.596, 4.602], [-1.594, -4.552, 4.603], [-4.782, -2.598, 4.599], [-4.782, -4.553, 4.6], [-4.779, 0.001, 6.405], [-1.6, 0.0, 6.41], [-4.779, -5.19, 6.44], [-7.971, -5.187, 6.446], [-4.788, -1.954, 6.44], [-4.786, -7.146, 6.455], [-7.949, -7.143, 6.459], [-1.616, -1.956, 6.447], [-3.187, -9.74, 7.293], [-6.379, -9.724, 7.312], [-3.177, -7.788, 7.341], [-3.19, -4.555, 7.357], [-6.371, -4.554, 7.355], [-6.39, -2.601, 7.345], [-3.208, -2.607, 7.386], [-6.366, -7.769, 7.411], [-6.371, -0.013, 9.094], [-3.2, -0.016, 9.108], [-3.185, -5.186, 9.206], [-3.168, -7.145, 9.167], [-6.368, -5.108, 9.219], [-6.408, -1.956, 9.177], [-3.242, -1.963, 9.237], [-6.33, -7.108, 9.341], [-4.786, -9.794, 10.058], [-1.596, -2.554, 10.176], [-7.964, -9.733, 10.078], [-4.68, -7.863, 10.124], [-1.591, -4.533, 10.159], [-7.994, -7.757, 10.168], [-4.764, -4.595, 10.217], [-4.876, -2.588, 10.207], [-3.145, -9.851, 11.86], [-3.101, -4.184, 11.971], [-6.396, -9.981, 11.927], [-6.106, -5.911, 12.061], [-4.336, -7.717, 12.151], [-2.667, -7.045, 12.502], [-5.255, -2.061, 12.618], [-1.366, -1.834, 12.677], [-7.731, -8.168, 14.355], [-2.49, -2.768, 14.676], [-4.598, -8.633, 14.543], [-6.031, -3.503, 14.906], [-4.562, -0.571, 15.301], [-2.943, -5.665, 15.302], [-6.308, -6.36, 15.398], [-1.261, -1.052, 15.765], [-4.903, -7.264, 17.243], [-6.331, -2.084, 17.528], [-3.167, -2.71, 17.614], [-8.102, -7.996, 17.485], [-4.986, -10.035, 18.325], [-6.692, -4.953, 18.211], [-3.457, -5.622, 18.368], [-4.956, -0.395, 18.526], [-2.131, -6.656, 20.251], [-3.62, -1.257, 20.412], [-0.546, -2.017, 20.567], [-5.357, -7.036, 20.375]]}}], "notes_on_the_results": {"notes": ["the search could add or remove atoms at the chemical potentials given, as if from a reservoir, and the interface energy includes what that gained; had the two crystals been their only source, with pure elements left over, the same cells would give 0.94 J/m², or less if those elements reacted in turn"]}, "run_times": ["structure search with the learned potential PET-MAD, 2 runs (167 to 172 atoms): 486 to 500 s each on 16 vCPUs (Intel Xeon).", "r²SCAN relaxation in our DFT code, 2 runs (167 to 172 atoms): 147 to 402 s each on 16 vCPUs (AMD EPYC).", "r²SCAN single point in our DFT code (172 atoms): 588 s on 16 vCPUs (AMD EPYC).", "r²SCAN single point in our DFT code (167 atoms): 209 s on 16 vCPUs (AMD EPYC)."]}